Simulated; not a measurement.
{"formula": "MgV2Pt9", "space_group": "P4/mmm", "property": "altermagnetism and spin splitting", "method": {"name": "r²SCAN", "program": "dft", "known_error": "Its classing of a given order agreed with a second analysis for all 137 antiferromagnets in our tests, so it is as sure as the calculated order and structure."}, "notes": ["The values leave out spin–orbit coupling.", "The remaining notes are on the crystal's structure and ground state.", "r²SCAN can give a metal moments that are too large, or that the real one lacks, and can choose the wrong order."], "values": {"is_altermagnet": false, "largest_spin_moment_within_a_sphere_μB": 1.4}, "structure": {"cell": {"a": 3.895, "c": 11.767}, "sites": [["Mg", "1a", 0, 0, 0], ["V", "2g", 0, 0, 0.3292], ["Pt", "1c", 0.5, 0.5, 0], ["Pt", "2e", 0, 0.5, 0.5], ["Pt", "2h", 0.5, 0.5, 0.3354], ["Pt", "4i", 0, 0.5, 0.1718]], "relaxed_in": "r²SCAN", "starting_structure": "a calculated one from the Alexandria database"}, "ground_state": {"method": "r²SCAN", "program": "dft", "energy_above_hull_meV_per_atom": 0, "magnetic_order": "antiferromagnetic"}, "notes_on_the_results": {"notes": ["In the calculated order, spins are parallel out to 3.90 Å, and opposed in all of the V–V pairs at 4.02 Å and in none at 5.51 Å. The real crystal's pattern can be another.", "It isn't an altermagnet, since an inversion takes one spin's atoms to the other's, which makes the two spins' bands the same at every k-point. None of the orders that were searched is one."]}}